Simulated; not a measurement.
{"formula": "RbLiCrO4", "space_group": "P31c", "property": "second-order optical susceptibility", "method": {"name": "r²SCAN perturbation theory to third order, for the electrons at low frequency with the ions held", "program": "The DFT code, with our own scripts for the figures over directions", "known_error": "In our tests on 17 crystals with gaps over 1.5 eV in r²SCAN, a main entry was typically 15% from the one measured with infrared light and at worst 3 times it, in NaNO₂, and small entries were far rougher."}, "notes": ["The response has local fields but no excitons, and keeps r²SCAN's own gap, which is about 3.3 eV on its k-mesh, though a mesh can miss the band edges.", "d is half of χ⁽²⁾, in Voigt's notation with x along a and z along c. Symmetry, and Kleinman's at low frequency, gives the entries that aren't listed, and all change sign in the inverted crystal.", "A powder's d is Kurtz and Perry's root mean square over orientations, which ignores phase matching. The largest d is a size, without its sign.", "Miller's ratio is the powder's d over the cube of the mean linear susceptibility.", "The remaining notes are on the crystal's structure and ground state.", "In a chromate or an alkali metal's vanadate, the gap in r²SCAN can be too wide, as four were by 15 to 23% in our tests."], "structure": {"cell": {"a": 5.365, "c": 9.187}, "sites": [["Rb", "2a", 0, 0, 0], ["Li", "2b", "1/3", "2/3", 0.1849], ["Cr", "2b", "1/3", "2/3", 0.7966], ["O", "2b", "1/3", "2/3", 0.9753], ["O", "6c", 0.0371, 0.3841, 0.7397]], "relaxed_in": "r²SCAN", "starting_structure": "a calculated one from the Materials Project"}, "values": {"powder_d_pm_per_V": 1.46, "largest_d_with_pump_and_harmonic_polarised_alike_pm_per_V": 2.72, "light_polarised_for_that_d": "along c", "d_pm_per_V": {"d33": 2.72, "d11": 1.1, "d31": -0.94}, "refractive_indices_for_light_polarised": {"across c": 1.637, "along c": 1.647}, "miller_ratio_pm_per_V": 0.302}, "ground_state": {"method": "r²SCAN", "program": "dft", "energy_above_hull_meV_per_atom": 0, "magnetic_order": "none"}, "run_times": {"this_property": ["r²SCAN DFPT Raman tensors and χ⁽²⁾ with their ground state (14 atoms, 18 k-points, 48-point k-mesh for the density and further k-points of its own for the field's response): 16 s on 16 vCPUs (AMD EPYC)."]}}